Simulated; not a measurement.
{"material": "ZnSe/GaP₀.₆₈₇₅Sb₀.₃₁₂₅ on Ge(110)", "family": "junctions between semiconductors of different families", "design": {"substrate": "Ge", "face": "110", "first": "ZnSe", "second": "GaP0.6875Sb0.3125"}, "method": "VASP, version 6.6.1. Each layer is strained to the substrate's lattice and relaxed in r²SCAN+rVV10, an alloy as one quasirandom cell of 32 atoms. Its band edges are HSE06's, plus the shift that spin–orbit coupling gives the valence edge at Γ in r²SCAN. An alloy's conduction edge is the centre of its lowest valley, by our own unfolding of the cell's states. A cubic alloy's valence edge comes from the centre of its cell's three top levels, which our own code splits again by the standard three-band formula, with the parent crystals' calculated splitting under that strain and the cell's own strength of spin–orbit coupling. A superlattice of the two, of 24 to 128 atoms and relaxed in r²SCAN, lines them up by the electrostatic potential at its inner atoms. Our own optimiser moves the atoms, and a step whose electrons don't converge is discarded and repeated with another algorithm.", "check_against_measurements": {"summary": "Against 14 measured junctions between families, the barrier for holes missed by 0.38 eV on average and by up to 0.75. Ten have germanium or its tin alloy as one side, six of them from one laboratory, and all ten steps came out too large in size. Only two join a III–V to a II–VI, and both came out about 0.2 eV too small. The other two, with silicon and copper chloride, came out 0.6 eV too small, and silicon-rich layers were left out of these rules after that was seen. Ten were measured on (001), where the offset depends on the interface's make-up, and all were calculated on (110). Barriers for electrons missed by 0.34 on average, their changes were no better than predicting none, and the gaps weren't scored.", "properties": {"barrier for holes": {"bar": "missed, with values 0.38 eV off on average against a bar of 0.34, though its error in a change is 0.17 where predicting no change has 0.49", "least_change_taken_as_resolved": "0.65 eV"}}, "failed": {"barrier for electrons": "an error in a change of 0.34 eV, against a bar of 0.17 and 0.33 for predicting no change"}}, "no_result": "The superlattice's relaxation did not settle.", "run_times": ["r²SCAN+rVV10 relaxation of a strained layer in VASP, 2 runs (4 to 32 atoms): 89 to 2,016 s each on 16 vCPUs (AMD EPYC).", "r²SCAN and HSE06 levels of a strained layer in VASP, 2 runs (4 to 32 atoms): 162 to 2,522 s each on 16 vCPUs (AMD EPYC).", "r²SCAN levels of a strained layer, without and with spin–orbit coupling, in VASP, 2 runs (4 to 32 atoms): 37 to 643 s each on 16 vCPUs (Intel Xeon).", "r²SCAN relaxation of the superlattice in VASP, 3 runs (128 atoms): 5,055 to 5,167 s each on 60 vCPUs (AMD EPYC)."]}